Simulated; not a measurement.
{"formula": "BaLaAgS3", "space_group": "Cmcm", "property": "surface energy and band edges", "of": {"face": "(0 1 1)", "termination": "Ag, with S at 0.66 Å beneath it as cut"}, "method": {"name": "r²SCAN+rVV10 on a slab, with HSE06 for the band edges that are marked so", "program": "dft", "known_error": "In our tests on ten faces, ionisation energies were on average 0.4 eV off in HSE06 and 0.8 in r²SCAN, and up to 1.1 and 1.7 too low (MgO), and seven faces' affinities 0.3 and 0.4 eV off on average, and up to 0.9 and 1.2; the surface energy is untested."}, "notes": ["The band edges are the crystal's own, and leave out the face's states in the gap.", "The cut isn't flat, but goes round some atoms.", "The cut breaks 8.1 Ba–S (3.32 to 3.65 Å), 2.7 Ag–S (2.52 Å) and 2.7 La–S (2.89 Å) bonds per nm², besides 5.4 Ag–La (3.44 Å) contacts, for the two new faces together.", "The slab is bare and stoichiometric. A learned potential (PET-OMat) chose its cut and starting positions, from which r²SCAN+rVV10 relaxed it, with its middle held. A reconstruction may have been missed.", "The remaining notes are on the crystal's structure and ground state.", "r²SCAN+rVV10 puts Cu's and Ag's filled d levels too high, so such a compound's gap is typically 0.6 to 1.1 eV too narrow, and can close."], "structure": {"cell": {"a": 4.239, "b": 13.673, "c": 10.716}, "sites": [["Ag", "4c", 0, 0.4719, 0.25], ["Ba", "4c", 0, 0.7474, 0.25], ["La", "4a", 0, 0, 0], ["S", "4c", 0, 0.0796, 0.25], ["S", "8f", 0, 0.3615, 0.0614]], "relaxed_in": "r²SCAN+rVV10", "starting_structure": "a calculated one from the Open Quantum Materials Database", "slab": {"atoms": 60, "thickness_A": 21.1, "surface_cell": {"a": 4.24, "b": 17.37, "gamma": 90.0}}}, "values": {"surface_energy_J_per_m2": 0.65, "ionisation_energy_eV": 5.73, "electron_affinity_eV": 3.59, "ionisation_energy_hse06_eV": 6.09, "electron_affinity_hse06_eV": 3.42, "gap_at_face_eV": 1.68, "filled_surface_states_above_valence_top_eV": 0.45, "tensile_surface_stress_averaged_over_directions_N_per_m": 1.0, "outer_atoms_move_out_from_slab_middle_A": {"Ag": -0.14}}, "ground_state": {"method": "r²SCAN+rVV10", "program": "dft", "energy_above_hull_meV_per_atom": 0, "magnetic_order": "none"}, "run_times": {"this_property": ["The learned potential PET-OMat, first guess at the structure, which DFT may not use (12 atoms): 9 s on 4 vCPUs (Intel Xeon).", "The learned potential PET-OMat, screening and relaxations of candidate slabs, 3 runs (at most 128 atoms): from 26 s (1 face) to 6.2 min (14 faces) on 16 vCPUs (AMD EPYC), summing to 7.5 min.", "r²SCAN+rVV10 relaxation in a fixed cell, 6 runs (cell with vacuum): from 23 s (24 atoms, 8 k-points, 5 steps) to 52 s (48 atoms, 8 k-points, 4 steps) on 16 vCPUs, summing to 3.8 min.", "r²SCAN+rVV10 single point, 6 runs (cell with vacuum): from 13 s (48 atoms, 4 k-points) to 41 s (60 atoms, 10 k-points) on 16 vCPUs (Intel Xeon), summing to 2.8 min.", "r²SCAN+rVV10 single point, 6 runs: from 16 s (12 atoms, 48 k-points) to 43 s (24 atoms, 10 k-points, cell with vacuum) on 4 vCPUs (Intel Xeon), summing to 2.6 min.", "r²SCAN+rVV10 single point with band energies, 3 runs (cell with vacuum): from 79 s (48 atoms, 10 k-points, bands at 21 k-points) to 1.8 min (60 atoms, 10 k-points, bands at 21 k-points) on 16 vCPUs (Intel Xeon), summing to 4.9 min.", "r²SCAN+rVV10 single point with band energies, 2 runs (12 atoms, bands at 1 k-point): 9 s (24 k-points) and 10 s (48 k-points) on 4 vCPUs (Intel Xeon).", "HSE06 single point with band energies (12 atoms, 48 k-points, bands at 2 k-points): 35 s on 16 vCPUs (AMD EPYC).", "HSE06 single point, 3 runs (cell with vacuum): from 37 s (24 atoms, 3 k-points) to 2.2 min (48 atoms, 4 k-points) on 16 vCPUs (Intel Xeon), summing to 3.8 min.", "Together these used 6.4 vCPU-hours.", "These runs were for 3 cuts of its faces together."]}}